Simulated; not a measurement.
{"material": "amorphous Si₁O₁.₇₁N₀.₁₉ on GaSb", "family": "amorphous insulators on silicon, germanium and other cubic channels", "design": {"channel": "GaSb", "host": "Si", "guest": null, "share": 0.4, "nitrogen": 0.1}, "what": "band alignment of amorphous Si₁O₁.₇₁N₀.₁₉ and GaSb(001), as the mean of 10 stacks", "method": "A stack is periodic, with two abrupt interfaces on GaSb(001), and has no native oxide, interlayer, hydrogen or fixed charge. Both of the channel's faces end in Ga. The insulator has just enough extra anions to take the electrons of the faces' cut bonds. The insulator was melted and quenched between the faces by the learned potential PET-MAD, with every mass set to 25 u, under restraints that keep the channel whole, its back bonds free of anions, the anions apart and the film unpolarised. Then r²SCAN relaxed it for up to about eight steps at one k-point, with the channel's inner planes held, and lined up the two sides by the potentials at their atoms. The insulator's edges are medians over 6 cells of the glass alone, which PET-MAD quenched and r²SCAN relaxed. They are from PBE0 with 1/ε∞ of exact exchange, in one snapshot of PET-MAD's zero-point and 300 K vibrations. The channel's edges are HSE06's at r²SCAN's lattice, with the valence edge raised as spin–orbit coupling raises r²SCAN's. The code is our DFT code, but for the channel's lattice and spin–orbit shift and the glass's ε∞, which are VASP's. The optical permittivity is from r²SCAN in VASP.", "check_against_measurements": {"summary": "This method failed its check, against internal photoemission from one group on 12 channels and photoemission from seven groups on silicon. Between channels, a change in the insulator's conduction edge over the channel's valence edge was 0.68 eV off (root mean square), where 0.5 was allowed and predicting no change gives 0.70. A change of insulator was 0.69 eV off for electrons, against 0.64, and 0.87 for holes, against 0.92. Without silica, both were about twice as far off as predicting no change. Against internal photoemission, the conduction edges of insulators other than silica lay 0.5 eV too low on silicon, on average, and 0.5 eV too high on germanium. Barriers for holes were 0.7 eV too high on average, and Al₂O₃'s and HfO₂'s on silicon 0.9 to 2.3 eV too high. Nine of the alloy channels weren't compared, SiGe among them. The channel's gap, which the barrier for electrons subtracts, is unchecked, as are the density, the permittivity and the bonds.", "properties": {}}, "caveats": ["The potential feels no long-range field, and it sets where the ions near the interface end up, and so the interface's dipole. Melting eight pairs again in r²SCAN moved their mean barriers by up to 0.7 eV, and the standard errors leave that out.", "A stack has a gap if r²SCAN gives it over 0.3 eV at its one k-point. The others are averaged in, and the mean is unsound if they are the majority.", "By our own rule, a cell is partly crystallised if its cations' strongest Bragg peak is over half a perfect crystal's. Glassy ones have 0.15 to 0.4 of it, and some lie between.", "The hybrid's gaps of these glasses can miss those of real films by about 2 eV either way. Silica's is 9.9 eV against a measured 8.9 (Afanas'ev and Stesmans, 2000)."], "percent_of_stacks_with_a_gap": 80.0, "channel_gap_ev": 0.516, "values": {"electron_barrier_ev": 3.683, "hole_barrier_ev": 4.347, "insulator_gap_ev": 8.546, "density_g_cm3": 2.292, "optical_permittivity": 2.27}, "standard_errors_of_sampling": {"electron_barrier_ev": 0.239, "hole_barrier_ev": 0.287, "insulator_gap_ev": 0.257, "density_g_cm3": 0.049, "optical_permittivity": 0.028}, "standard_deviation_between_stacks_ev": 0.708, "with_the_glass_edges_from": {"r2scan": {"electron_barrier_ev": 2.587, "hole_barrier_ev": 2.13}, "hse06": {"electron_barrier_ev": 2.854, "hole_barrier_ev": 2.902}, "dielectric_dependent_pbe0_at_rest": {"electron_barrier_ev": 3.832, "hole_barrier_ev": 4.426}}, "partly_crystallised_but_counted_with_the_rest": {"stacks": "0 of 10", "cells_of_the_glass": "0 of 6"}, "definitions": "The barrier for holes is the channel's valence edge less the insulator's, and that for electrons is the insulator's conduction edge less the channel's. By our own rule, the glass's valence edge passes over one filled level for every 20 anions, which in oxides usually puts it 0.2 to 0.7 eV under the highest, and with nitrogen can put it further. Its conduction edge passes over up to as many empty levels that are spread over fewer than ten atoms.", "run_times": ["r²SCAN and HSE06 on the channel's crystal in our DFT code (8 atoms): 64 s on 16 vCPUs (AMD EPYC).", "melt, quench and vibrations of the glass with PET-MAD, 6 runs (119 atoms): 1,652 to 2,579 s each on 4 vCPUs (AMD EPYC).", "r²SCAN relaxation of the glass in our DFT code, 6 runs (119 atoms): 101 to 241 s each on 16 vCPUs (AMD EPYC, Intel Xeon).", "levels of the glass in our DFT code, once with HSE06 and twice with dielectric-dependent PBE0, 6 runs (119 atoms): 208 to 285 s each on 16 vCPUs (AMD EPYC).", "melt and quench of the insulator on the channel with PET-MAD, 10 runs (277 atoms): 861 to 5,136 s each on 16 vCPUs (AMD EPYC, Intel Xeon).", "r²SCAN relaxation of the stack in our DFT code, 10 runs (277 atoms): 436 to 780 s each on 16 vCPUs (AMD EPYC, Intel Xeon)."]}